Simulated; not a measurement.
{"formula": "InVO4", "space_group": "C2/m", "property": "dielectric response", "method": {"name": "r²SCAN perturbation theory, at 0 K", "program": "dft", "known_error": "In our tests against measurements, in r²SCAN, electronic permittivities under 5, in transition metals' compounds, were typically 10% off (4 crystals), and static ones under 20 were 4% off (85, mostly measured at room temperature)."}, "notes": ["The indices and the reflectance, at normal incidence, hold well below the gap and above the vibrations, and the polarisability is by Clausius and Mossotti's relation. A single permittivity is a mean over directions, and the single index and the reflectance follow from the mean electronic permittivity. The principal indices are listed lowest first, and the birefringence is their spread.", "Tensors have x along a and y in the plane of a and b, and a Born tensor is that of the atom at its site's listed position, with a row for each direction of the field. An element's sites are numbered in the structure's order.", "The listed frequencies are harmonic, at Γ and transverse, with each degenerate set given once. Stability away from Γ wasn't calculated.", "The remaining notes are on the crystal's structure and ground state.", "A real form can lie above another if it is made at high pressure or temperature. DFT can also misrank two forms, as r²SCAN puts rutile above anatase, and hcp Co above bcc.", "In our tests on thirteen oxides of pentavalent V, the gap in r²SCAN was from 13% narrower than the measured one to 30% wider, and more often wider."], "structure": {"cell": {"a": 10.306, "b": 9.429, "c": 7.058, "beta": 104.82}, "sites": [["In", "4g", 0, 0.1875, 0], ["In", "4i", 0.2112, 0, 0.3684], ["V", "4h", 0, 0.252, 0.5], ["V", "4i", 0.2732, 0, 0.905], ["O", "4i", 0.1412, 0, 0.0388], ["O", "4i", 0.2066, 0, 0.6622], ["O", "8j", 0.0479, 0.1553, 0.313], ["O", "8j", 0.1324, 0.3498, 0.6078], ["O", "8j", 0.1402, 0.3512, 0.027]], "relaxed_in": "r²SCAN", "starting_structure": "a calculated one from the Materials Project"}, "values": {"static_permittivity": 9.58, "electronic_permittivity": 3.85, "ionic_permittivity": 5.73, "refractive_index": 1.96, "principal_refractive_indices": [1.953, 1.959, 1.971], "birefringence": 0.018, "reflectance_below_the_gap": 0.105, "electronic_polarisability_Å3_per_formula_unit": 9.63, "static_permittivity_tensor": [[9.37, 0, -0.02], [0, 9.69, 0], [-0.02, 0, 9.68]], "electronic_permittivity_tensor": [[3.85, 0, -0.02], [0, 3.81, 0], [-0.02, 0, 3.87]], "born_charges_e": [{"site": "In1", "mean": 4.06, "tensor": [[3.73, 0, -0.13], [0, 4.31, 0], [0.27, 0, 4.14]]}, {"site": "In2", "mean": 4.12, "tensor": [[4.38, 0, 0.12], [0, 4.06, 0], [-0.08, 0, 3.93]]}, {"site": "V1", "mean": 3.75, "tensor": [[4.23, 0, -0.34], [0, 3.36, 0], [-0.31, 0, 3.67]]}, {"site": "V2", "mean": 3.69, "tensor": [[3.43, 0, 0.01], [0, 3.71, 0], [-0.11, 0, 3.95]]}, {"site": "O1", "mean": -2.44, "tensor": [[-3.12, 0, 0.9], [0, -1.84, 0], [0.9, 0, -2.36]]}, {"site": "O2", "mean": -1.85, "tensor": [[-0.98, 0, -0.34], [0, -0.84, 0], [-0.22, 0, -3.74]]}, {"site": "O3", "mean": -2.2, "tensor": [[-1.92, 0.9, 0.94], [0.86, -1.89, -0.69], [0.63, -0.65, -2.78]]}, {"site": "O4", "mean": -1.71, "tensor": [[-2.33, -1.2, -0.73], [-1.22, -1.75, -0.58], [-0.53, -0.39, -1.05]]}, {"site": "O5", "mean": -1.76, "tensor": [[-1.59, -1.24, -0.31], [-1.11, -2.74, -0.61], [-0.32, -0.62, -0.96]]}], "infrared_active_frequencies_cm-1": [71, 85, 108, 140, 145, 156, 161, 165, 199, 234, 259, 263, 275, 298, 308, 318, 325, 335, 352, 361, 386, 394, 404, 463, 479, 620, 745, 755, 898, 937, 964, 968, 969], "permittivity_that_each_adds": [0.02, 0.04, 0.09, 0.19, 0.43, 0.49, 0.31, 0.59, 0.26, 0.23, 0.75, 0.22, 0.09, 0.0, 0.04, 0.03, 0.07, 0.1, 0.01, 0.05, 0.06, 0.0, 0.01, 0.19, 0.23, 0.52, 0.08, 0.1, 0.1, 0.0, 0.17, 0.05, 0.2], "other_optical_frequencies_cm-1": [42, 63, 72, 80, 91, 101, 111, 135, 139, 152, 160, 178, 239, 273, 292, 300, 309, 315, 333, 336, 338, 354, 373, 377, 395, 402, 436, 483, 664, 691, 787, 871, 911, 932, 958, 975], "highest_polar_longitudinal_frequency_cm-1": 1054}, "measured": ["Measured on InVO4 (Cmcm): highest zone-centre phonon 918 cm⁻¹ (Raman)."], "ground_state": {"method": "r²SCAN", "program": "dft", "energy_above_hull_meV_per_atom": 24, "magnetic_order": "none"}, "notes_on_the_results": {"notes": ["Of the 5.73 that the ions add to the mean permittivity, 0.75 comes from the vibration at 259 cm⁻¹ (kinetic energy 64% O and 30% In), 0.59 from that at 165 cm⁻¹ (65% O and 30% In) and 0.52 from that at 620 cm⁻¹ (69% O and 30% V). The lowest vibration that adds 0.1 or more is at 140 cm⁻¹ (64% O, 25% In and 11% V), and adds 0.19. The polar vibrations' mean frequency, weighted by what each adds and taken over inverse squares, is 212 cm⁻¹. That leaves out those under 108 cm⁻¹, which together add only 0.06.", "The lowest optical vibration's kinetic energy is 52% In and 40% O, and the highest one's 95% O.", "The structure's symmetry forbids piezoelectricity.", "The remaining notes are on the crystal's structure and ground state.", "The crystal lies 24 meV per atom above another structure of this formula, a measured one (COD 2106117) in space group Cmcm."]}, "run_times": {"this_property": ["r²SCAN DFPT Γ-point phonons, permittivity and Born charges with their ground state (24 atoms, 36 k-points): 14 min on 16 vCPUs (AMD EPYC)."]}}